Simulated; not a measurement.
{"material": "NiAl(110) on TaN(10−11) (ε-TaN structure)", "family": "metal films on conducting carbides and nitrides", "design": {"metal": "NiAl(110)", "substrate": "epsilon-TaN(10-11)"}, "interface": "NiAl(110) on TaN(10−11) (ε-TaN structure)", "metal_structure": "caesium chloride", "model": "A clean film on a clean face, at 0 K. It is strained to a common cell with at least six of its atoms to a layer, and never to a smaller one or a multiple of that, even where the two lattices match, so it usually meets the face at many different sites. The work of adhesion is the work to part them, or twice the metal's surface energy if that is less. The contact angle follows from it by the Young–Dupré equation.", "method": "r²SCAN+rVV10 with PAW at 450 eV, in the DFT code. The learned potential PET-MAD searched for the face's reconstruction and the film's placing, and DFT relaxed the lowest that it found, with the ceramic's lower half held and the film's outer layers rigid. There is no dipole correction. Each material's crystal and surface energy, and an insulator's band edges, were calculated once beforehand, and aren't among this design's timed runs.", "check_against_measurements": {"summary": "The work of adhesion was compared with published wetting, mostly read at second hand (Samsonov 1980, Xiao 1996, Nicholas 1998, Frage 2002, and others). Nearly all is of liquid drops, whose works were divided by 0.78, the median ratio of the liquids' measured tensions to the calculated surface energies. Only six pairs on these crystals were scored, too few for a verdict. Changes between Ag, Cu, Co and Ni on TiN were 0.89 J/m² off, against 1.68 for predicting none. The one change of substrate was 2.7 J/m² off, against a single doubtful angle for Co on ZrN, so the least change is supported only for a change of metal. On TiN and TiC, Ag, Cu, Co and Sn came out 0.5 to 1.2 J/m² too high. Pairs that reacted in the laboratory or were disputed were left out, though some are allowed here, such as Co on TiC. The angle was not scored, and the height is unchecked. Those six are all on the rock salt structure. Two that were found later, Cu on Mo₂C and Ag on Ti₂SnC, were missed by 0.1 and 0.2 J/m². The second was calculated to wet fully, so its value is just twice silver's surface energy. The other structures are unchecked, as are films of Sb, Bi and compounds.", "properties": {"work of adhesion": {"bar": "missed, with an error in a change of 1.30 J/m² where at most 0.45 was allowed, on 4 independent changes where 8 were needed", "least_change_taken_as_resolved": "1.5 J/m²"}}}, "warnings": ["The film is perfectly ordered, and none of its elements is let gather at a face. Its contact angle is only formal."], "work_of_adhesion_J_per_m2": 2.76, "work_to_part_J_per_m2": 2.76, "work_to_part_before_sides_relax_J_per_m2": 3.32, "work_to_part_by_PET_MAD_J_per_m2": 2.15, "given_back_as_sides_relax_J_per_m2": {"film": 0.19, "ceramic": 0.38}, "contact_angle_degrees": 68, "metal_surface_energy_J_per_m2": 2.0, "ceramic_surface_energy_mean_of_both_faces_J_per_m2": 2.94, "first_layer_above_highest_ceramic_atom_angstrom": 1.55, "first_layer_to_nearest_ceramic_atom": {"Al–N": {"least_angstrom": 1.98, "mean_angstrom": 2.54, "film_atoms": 7, "film_atoms_near_the_least": 3, "near_means_within_angstrom": 0.35}, "Al–Ta": {"least_angstrom": 2.7, "mean_angstrom": 2.88, "film_atoms": 7, "film_atoms_near_the_least": 7, "near_means_within_angstrom": 0.35}, "Ni–N": {"least_angstrom": 1.86, "mean_angstrom": 2.64, "film_atoms": 7, "film_atoms_near_the_least": 3, "near_means_within_angstrom": 0.35}, "Ni–Ta": {"least_angstrom": 2.44, "mean_angstrom": 2.7, "film_atoms": 7, "film_atoms_near_the_least": 5, "near_means_within_angstrom": 0.35}}, "in_the_top_angstrom_of_a_cell_of_the_bare_face": "2 N and 2 Ta", "area_angstrom2": 83.3, "film_principal_strains": [0.0582, -0.0261], "angle_as_laid_between_film_shortest_in_plane_bond_and_face_shortest_repeat_degrees": 0.0, "k_mesh": [5, 2, 1], "crystals": ["TaN is indexed in P-62m, with a = 5.189 Å, c = 2.904 Å, as DFT relaxed it. It started from the Crystallography Open Database's entry 2106407, which PET-MAD relaxed first.", "NiAl is indexed in Pm-3m, with a = 2.857 Å, as DFT relaxed it. It started from the Crystallography Open Database's entry 9008802, which PET-MAD relaxed first."], "structure_relaxed_by_PET_MAD": {"cell_angstrom": [[-2.264, 4.669, 0.0], [-15.575, -4.669, 0.0], [0.0, 0.0, 27.763]], "elements": ["N", "N", "N", "Ta", "Ta", "Ta", "Ta", "Ta", "Ta", "N", "N", "N", "Ta", "Ta", "Ta", "N", "N", "N", "N", "N", "N", "Ta", "Ta", "Ta", "Ta", "Ta", "Ta", "N", "N", "N", "Ta", "Ta", "Ta", "N", "N", "N", "N", "N", "N", "Ta", "Ta", "Ta", "Ta", "Ta", "Ta", "N", "N", "N", "Ta", "Ta", "Ta", "N", "N", "N", "N", "N", "N", "Ta", "Ta", "Ta", "Ta", "Ta", "Ta", "N", "N", "N", "Ta", "Ta", "Ta", "N", "N", "N", "Al", "Al", "Al", "Al", "Al", "Al", "Al", "Ni", "Ni", "Ni", "Ni", "Ni", "Ni", "Ni", "Al", "Al", "Al", "Al", "Al", "Al", "Al", "Ni", "Ni", "Ni", "Ni", "Ni", "Ni", "Ni", "Al", "Al", "Al", "Al", "Al", "Al", "Al", "Ni", "Ni", "Ni", "Ni", "Ni", "Ni", "Ni", "Al", "Al", "Al", "Al", "Al", "Al", "Al", "Ni", "Ni", "Ni", "Ni", "Ni", "Ni", "Ni"], "positions_angstrom": [[-6.091, 1.719, 5.5], [-12.038, 1.719, 5.5], [-15.72, -2.95, 5.5], [-2.03, 1.857, 6.058], [-7.976, 1.857, 6.058], [-11.659, -2.812, 6.058], [-5.187, 3.248, 6.386], [-8.869, -1.421, 6.386], [-14.816, -1.421, 6.386], [-3.667, 0.445, 6.328], [-9.614, 0.445, 6.328], [-15.56, 0.445, 6.328], [-5.731, 0.069, 6.712], [-11.678, 0.069, 6.712], [-15.36, -4.6, 6.712], [-3.363, 3.021, 7.314], [-7.045, -1.648, 7.314], [-12.992, -1.648, 7.314], [-1.449, 1.048, 7.854], [-7.396, 1.048, 7.854], [-13.342, 1.048, 7.854], [-3.547, 1.164, 8.384], [-9.494, 1.164, 8.384], [-13.176, -3.505, 8.384], [-6.516, 2.621, 8.793], [-10.199, -2.048, 8.793], [-16.145, -2.048, 8.793], [-5.149, -0.227, 8.791], [-11.096, -0.227, 8.791], [-17.042, -0.227, 8.791], [-3.542, 4.046, 9.193], [-7.224, -0.623, 9.193], [-13.171, -0.623, 9.193], [-4.741, 2.336, 9.752], [-8.424, -2.334, 9.752], [-14.37, -2.334, 9.752], [-2.867, 0.365, 10.312], [-8.816, 0.382, 10.283], [-14.769, 0.383, 10.292], [-4.953, 0.476, 10.868], [-10.915, 0.479, 10.837], [-14.598, -4.185, 10.865], [-1.999, 1.922, 11.291], [-7.93, 1.918, 11.258], [-11.621, -2.749, 11.26], [-2.866, 3.744, 11.291], [-6.542, -0.932, 11.253], [-12.501, -0.934, 11.226], [-4.947, 3.36, 11.696], [-8.66, -1.303, 11.61], [-14.596, -1.3, 11.625], [-6.159, 1.651, 12.215], [-12.114, 1.658, 12.181], [-15.802, -3.007, 12.206], [-4.269, -0.3, 12.8], [-10.247, -0.276, 12.719], [-16.15, -0.224, 12.788], [-2.703, 4.472, 13.365], [-6.437, -0.243, 13.315], [-12.376, -0.229, 13.278], [-3.349, 1.269, 13.76], [-9.414, 1.287, 13.762], [-12.975, -3.368, 13.834], [-4.272, 3.07, 13.774], [-8.012, -1.589, 13.553], [-13.908, -1.61, 13.565], [-6.444, 2.668, 14.119], [-10.034, -1.938, 14.026], [-15.935, -1.919, 14.053], [-1.537, 1.055, 14.678], [-7.59, 1.0, 14.448], [-13.348, 0.956, 14.668], [-14.793, -0.54, 16.24], [-13.552, 2.003, 16.327], [-19.55, -1.352, 15.905], [-18.274, 1.256, 16.316], [-24.224, -1.759, 16.201], [-22.956, 0.706, 16.144], [-27.755, -0.076, 16.234], [-16.007, 1.808, 16.336], [-12.305, -0.346, 16.069], [-20.633, 1.004, 16.317], [-17.179, -0.945, 16.244], [-25.355, 0.558, 16.273], [-21.822, -1.554, 16.534], [-26.583, -2.391, 16.336], [-16.522, 0.383, 18.265], [-15.258, 3.11, 18.229], [-21.269, -0.196, 18.332], [-20.013, 2.392, 18.237], [-26.028, -0.935, 18.226], [-22.532, -2.948, 18.31], [-27.301, -3.676, 18.229], [-14.138, 0.74, 18.26], [-28.425, -1.313, 18.278], [-18.909, -0.032, 18.192], [-17.644, 2.743, 18.263], [-23.651, -0.553, 18.251], [-20.122, -2.584, 18.231], [-24.911, -3.283, 18.193], [-14.742, -0.606, 20.242], [-13.488, 2.062, 20.242], [-19.516, -1.274, 20.242], [-18.261, 1.394, 20.242], [-24.29, -1.94, 20.242], [-23.035, 0.728, 20.242], [-27.808, 0.06, 20.242], [-15.875, 1.728, 20.242], [-12.356, -0.273, 20.242], [-20.648, 1.061, 20.242], [-17.129, -0.94, 20.242], [-25.422, 0.394, 20.242], [-21.903, -1.607, 20.242], [-26.676, -2.274, 20.242], [-16.502, 0.394, 22.263], [-15.247, 3.062, 22.263], [-21.276, -0.273, 22.263], [-20.021, 2.395, 22.263], [-26.049, -0.94, 22.263], [-22.53, -2.941, 22.263], [-27.304, -3.608, 22.263], [-14.115, 0.728, 22.263], [-28.436, -1.274, 22.263], [-18.889, 0.06, 22.263], [-17.634, 2.728, 22.263], [-23.662, -0.606, 22.263], [-20.143, -2.608, 22.263], [-24.917, -3.274, 22.263]]}, "structure_relaxed_by_DFT": {"cell_angstrom": [[-2.264, 4.669, 0.0], [-15.575, -4.669, 0.0], [0.0, 0.0, 27.763]], "elements": ["N", "N", "N", "Ta", "Ta", "Ta", "Ta", "Ta", "Ta", "N", "N", "N", "Ta", "Ta", "Ta", "N", "N", "N", "N", "N", "N", "Ta", "Ta", "Ta", "Ta", "Ta", "Ta", "N", "N", "N", "Ta", "Ta", "Ta", "N", "N", "N", "N", "N", "N", "Ta", "Ta", "Ta", "Ta", "Ta", "Ta", "N", "N", "N", "Ta", "Ta", "Ta", "N", "N", "N", "N", "N", "N", "Ta", "Ta", "Ta", "Ta", "Ta", "Ta", "N", "N", "N", "Ta", "Ta", "Ta", "N", "N", "N", "Al", "Al", "Al", "Al", "Al", "Al", "Al", "Ni", "Ni", "Ni", "Ni", "Ni", "Ni", "Ni", "Al", "Al", "Al", "Al", "Al", "Al", "Al", "Ni", "Ni", "Ni", "Ni", "Ni", "Ni", "Ni", "Al", "Al", "Al", "Al", "Al", "Al", "Al", "Ni", "Ni", "Ni", "Ni", "Ni", "Ni", "Ni", "Al", "Al", "Al", "Al", "Al", "Al", "Al", "Ni", "Ni", "Ni", "Ni", "Ni", "Ni", "Ni"], "positions_angstrom": [[-6.091, 1.719, 5.5], [-12.038, 1.719, 5.5], [-15.72, -2.95, 5.5], [-2.03, 1.857, 6.058], [-7.976, 1.857, 6.058], [-11.659, -2.812, 6.058], [-5.187, 3.248, 6.386], [-8.869, -1.421, 6.386], [-14.816, -1.421, 6.386], [-3.667, 0.445, 6.328], [-9.614, 0.445, 6.328], [-15.56, 0.445, 6.328], [-5.731, 0.069, 6.712], [-11.678, 0.069, 6.712], [-15.36, -4.6, 6.712], [-3.363, 3.021, 7.314], [-7.045, -1.648, 7.314], [-12.992, -1.648, 7.314], [-1.449, 1.048, 7.854], [-7.396, 1.048, 7.854], [-13.342, 1.048, 7.854], [-3.547, 1.164, 8.384], [-9.494, 1.164, 8.384], [-13.176, -3.505, 8.384], [-6.516, 2.621, 8.793], [-10.199, -2.048, 8.793], [-16.145, -2.048, 8.793], [-5.149, -0.227, 8.791], [-11.096, -0.227, 8.791], [-17.042, -0.227, 8.791], [-3.542, 4.046, 9.193], [-7.224, -0.623, 9.193], [-13.171, -0.623, 9.193], [-4.741, 2.336, 9.752], [-8.424, -2.334, 9.752], [-14.37, -2.334, 9.752], [-2.868, 0.356, 10.288], [-8.818, 0.368, 10.271], [-14.773, 0.376, 10.284], [-4.95, 0.47, 10.845], [-10.914, 0.476, 10.826], [-14.604, -4.185, 10.845], [-1.998, 1.923, 11.254], [-7.918, 1.916, 11.224], [-11.618, -2.749, 11.248], [-2.878, 3.755, 11.258], [-6.55, -0.93, 11.219], [-12.515, -0.925, 11.215], [-4.95, 3.354, 11.673], [-8.663, -1.307, 11.607], [-14.604, -1.294, 11.628], [-6.142, 1.633, 12.18], [-12.103, 1.639, 12.169], [-15.796, -3.016, 12.182], [-4.268, -0.325, 12.761], [-10.25, -0.291, 12.704], [-16.173, -0.236, 12.761], [-2.718, 4.459, 13.325], [-6.426, -0.261, 13.275], [-12.373, -0.231, 13.267], [-3.379, 1.26, 13.721], [-9.385, 1.275, 13.729], [-13.002, -3.373, 13.803], [-4.283, 3.065, 13.733], [-8.006, -1.593, 13.537], [-13.922, -1.59, 13.567], [-6.42, 2.631, 14.096], [-10.016, -1.956, 14.02], [-15.967, -1.933, 14.024], [-1.553, 1.031, 14.614], [-7.545, 0.967, 14.379], [-13.364, 0.945, 14.656], [-14.807, -0.528, 16.201], [-13.623, 2.05, 16.28], [-19.554, -1.406, 15.916], [-18.318, 1.246, 16.27], [-24.313, -1.736, 16.175], [-23.024, 0.718, 16.086], [-27.843, -0.027, 16.186], [-16.06, 1.807, 16.289], [-12.376, -0.307, 16.086], [-20.673, 0.916, 16.249], [-17.183, -0.911, 16.149], [-25.488, 0.629, 16.202], [-21.883, -1.542, 16.478], [-26.655, -2.364, 16.341], [-16.564, 0.385, 18.209], [-15.304, 3.11, 18.177], [-21.31, -0.198, 18.281], [-20.054, 2.386, 18.149], [-26.077, -0.89, 18.171], [-22.577, -2.945, 18.242], [-27.352, -3.671, 18.188], [-14.179, 0.746, 18.209], [-28.465, -1.307, 18.228], [-18.953, -0.047, 18.132], [-17.691, 2.761, 18.203], [-23.684, -0.544, 18.202], [-20.161, -2.595, 18.188], [-24.964, -3.255, 18.172], [-14.784, -0.601, 20.177], [-13.53, 2.067, 20.177], [-19.558, -1.268, 20.177], [-18.303, 1.4, 20.177], [-24.331, -1.935, 20.177], [-23.077, 0.733, 20.177], [-27.85, 0.066, 20.177], [-15.916, 1.734, 20.177], [-12.398, -0.267, 20.177], [-20.69, 1.067, 20.177], [-17.171, -0.934, 20.177], [-25.464, 0.4, 20.177], [-21.945, -1.601, 20.177], [-26.718, -2.268, 20.177], [-16.544, 0.4, 22.198], [-15.289, 3.068, 22.198], [-21.317, -0.267, 22.198], [-20.062, 2.401, 22.198], [-26.091, -0.934, 22.198], [-22.572, -2.935, 22.198], [-27.346, -3.602, 22.198], [-14.157, 0.733, 22.198], [-28.478, -1.268, 22.198], [-18.93, 0.066, 22.198], [-17.676, 2.734, 22.198], [-23.704, -0.601, 22.198], [-20.185, -2.602, 22.198], [-24.959, -3.269, 22.198]]}, "run_times": ["search of a film's placings with PET-MAD (128 atoms): 94 s on 16 vCPUs (AMD EPYC).", "r²SCAN+rVV10 relaxation of a slab, 5 runs (56 to 128 atoms): 46 to 532 s each on 16 vCPUs (AMD EPYC)."]}